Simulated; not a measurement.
{"formula": "Ba4CaZr5O15", "space_group": "P4/m", "property": "Bader charges", "method": {"name": "r²SCAN, with Bader's analysis of the density", "program": "our DFT code", "known_error": "In our tests on over 100 crystals, our DFT code's and VASP's mean charges of an element differed by 0.01 e in the median, and by about 0.3 e at most, in perchlorates, where our DFT code's match a calculation with all the electrons."}, "notes": ["A Bader charge is not an oxidation state: in a salt it's usually smaller, and in an alloy it also counts how the atoms share the space.", "Our own script averages the atoms' charges, and gives any maximum of the density on a bond between two like atoms of a non-metal or metalloid to those atoms.", "The remaining notes are on the crystal's structure and ground state.", "The gap in r²SCAN is typically 20 to 30% too narrow, by our tests."], "caution": "The crystal's structure or ground state is in some doubt; see the notes after the results.", "values": {"mean_charges_e": {"Ba": 1.58, "Ca": 1.68, "Zr": 2.65, "O": -1.41}, "mean_basin_volumes_Å3": {"Ba": 22.6, "Ca": 14.1, "Zr": 9.8, "O": 14.2}}, "structure": {"cell": {"a": 9.359, "c": 4.188}, "sites": [["Ba", "4j", 0.1992, 0.3987, 0], ["Ca", "1a", 0, 0, 0], ["Zr", "1d", 0.5, 0.5, 0.5], ["Zr", "4k", 0.0988, 0.7034, 0.5], ["O", "1c", 0.5, 0.5, 0], ["O", "2f", 0, 0.5, 0.5], ["O", "4j", 0.0969, 0.7086, 0], ["O", "4k", 0.0977, 0.1955, 0.5], ["O", "4k", 0.3007, 0.6035, 0.5]], "relaxed_in": "r²SCAN", "starting_structure": "a calculated one from the Materials Project"}, "ground_state": {"method": "r²SCAN", "program": "our DFT code", "energy_above_hull_meV_per_atom": 40, "magnetic_order": "none"}, "notes_on_the_results": {"notes": ["The remaining notes are on the crystal's structure and ground state.", "Another structure of this formula, one from the Materials Project in space group I-42m, lies 11 meV per atom below the crystal."]}, "run_times": {"this_property": ["Our DFT code, r²SCAN single point with Bader charges (25 atoms, 108 k-points): 10 s on 16 vCPUs (AMD EPYC)."]}}